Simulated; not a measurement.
{"formula": "CuFeF5", "space_group": "P-1", "property": "phonon spectrum", "method": {"name": "harmonic phonons by finite displacements in r²SCAN+U", "program": "Our DFT code for the forces and phonopy 4.13 for the interpolation, with our own scripts for the force constants and sums", "known_error": "In our tests of r²SCAN, 11 of 136 crystals with a measured structure had an imaginary mode, and in 7 crystals whose lowest mode was at 20i to 73i cm⁻¹, VASP's lay within 9 cm⁻¹ of it."}, "notes": ["The force constants are from frozen waves at 8 distinct wavevectors, on a superlattice that is at least 7 Å across.", "The LO–TO splitting is from Born charges and ε∞ found by perturbation theory in our DFT code with PBEsol+U, on the crystal as relaxed in PBEsol+U, with a U of 7 eV on Cu and 3.5 eV on Fe, so the longitudinal modes and the highest frequency are less sure than the rest.", "The optical frequencies at Γ are without the shift of the longitudinal modes.", "The zone's boundary is listed only where a wave doubles the cell.", "The dispersion's lines are in the reciprocal axes of the conventional cell, and run from Γ up to the wave that doubles the primitive cell. A point with * is interpolated, which is least sure for the lowest branches, and can make a real mode imaginary. At ζ = 0 the longitudinal modes have their shift for that direction. On a superlattice under 10 Å across, a low mode with * can be off by half or more, as one was in our test of HfVGe.", "A negative frequency is an imaginary one.", "Wavevectors q are in the reciprocal axes of the conventional cell.", "The remaining notes are on the crystal's structure and ground state.", "r²SCAN+U can choose the wrong magnetic order, or give one to a crystal that really has none."], "caution": "Some of these results are doubtful; see the notes after them.", "structure": {"cell": {"a": 3.839, "b": 4.942, "c": 5.218, "alpha": 93.31, "beta": 104.42, "gamma": 108.11}, "sites": [["Cu", "1a", 0, 0, 0], ["Fe", "1g", 0, 0.5, 0.5], ["F", "1h", 0.5, 0.5, 0.5], ["F", "2i", 0.0638, 0.8186, 0.3024], ["F", "2i", 0.2162, 0.7635, 0.835]], "relaxed_in": "r²SCAN+U (U = 2.5 eV on Fe)", "starting_structure": "a calculated one, made by putting other elements into a structure from the Materials Project or the Crystallography Open Database and relaxing it with the learned potential PET-OMat"}, "values": {"has_imaginary_modes": true, "most_imaginary_frequency_cm-1": -42, "most_imaginary_at": "q = (1/2, 0, 1/2)", "highest_frequency_cm-1": 689, "optical_frequencies_at_gamma_cm-1": [103, 120, 142, 166, 169, 193, 203, 227, 240, 260, 300, 362, 378, 417, 483, 549, 570, 590], "highest_longitudinal_frequency_at_gamma_cm-1": 689, "frequencies_at_zone_boundary_cm-1": {"q = (1/2, 0, 1/2)": [-42, 88, 91, 115, 136, 170, 179, 197, 222, 244, 250, 279, 304, 316, 360, 388, 449, 470, 519, 591, 646], "q = (1/2, 1/2, 0)": [-39, 57, 106, 117, 130, 135, 178, 203, 225, 255, 260, 278, 300, 314, 361, 392, 448, 469, 518, 589, 648], "q = (1/2, 1/2, 1/2)": [22, 64, 112, 118, 122, 136, 185, 191, 212, 219, 252, 254, 288, 372, 392, 412, 429, 494, 537, 566, 621], "q = (0, 0, 1/2)": [57, 87, 90, 121, 133, 150, 173, 183, 183, 217, 222, 249, 275, 310, 325, 336, 469, 487, 548, 622, 628], "q = (0, 1/2, 1/2)": [57, 79, 88, 90, 132, 136, 160, 190, 198, 208, 210, 218, 263, 275, 393, 413, 480, 507, 549, 567, 585], "q = (1/2, 0, 0)": [58, 62, 69, 81, 92, 151, 180, 202, 212, 228, 233, 270, 307, 361, 379, 404, 423, 495, 524, 568, 631], "q = (0, 1/2, 0)": [66, 77, 97, 101, 132, 149, 164, 182, 198, 202, 240, 255, 277, 307, 327, 341, 468, 484, 548, 620, 623]}, "dispersion_cm-1": {"(ζ, 0, 0)": {"ζ = 0": [0, 0, 0, 108, 120, 142, 166, 175, 198, 218, 240, 246, 260, 300, 364, 404, 417, 483, 570, 590, 638], "ζ = 1/8*": [20, 32, 58, 116, 121, 136, 163, 187, 200, 220, 238, 251, 265, 302, 364, 402, 418, 485, 570, 581, 640], "ζ = 1/4*": [37, 55, 74, 102, 113, 138, 177, 195, 209, 222, 237, 268, 292, 305, 364, 400, 417, 489, 560, 570, 640], "ζ = 3/8*": [50, 66, 76, 79, 101, 148, 179, 200, 212, 226, 234, 270, 306, 348, 367, 403, 418, 493, 537, 569, 634], "ζ = 1/2": [58, 62, 69, 81, 92, 151, 180, 202, 212, 228, 233, 270, 307, 361, 379, 404, 423, 495, 524, 568, 631]}, "(0, ζ, 0)": {"ζ = 0": [0, 0, 0, 109, 120, 143, 166, 173, 193, 210, 229, 260, 269, 300, 371, 381, 417, 509, 549, 590, 653], "ζ = 1/8*": [20, 31, 38, 107, 124, 142, 166, 175, 193, 208, 228, 258, 275, 299, 361, 376, 427, 506, 548, 592, 650], "ζ = 1/4*": [40, 57, 72, 108, 117, 152, 166, 175, 196, 204, 229, 256, 285, 298, 341, 366, 443, 500, 548, 600, 643], "ζ = 3/8*": [57, 73, 94, 105, 120, 155, 168, 177, 199, 201, 233, 256, 283, 305, 324, 352, 459, 491, 548, 610, 633], "ζ = 1/2": [66, 77, 97, 101, 132, 149, 164, 182, 198, 202, 240, 255, 277, 307, 327, 341, 468, 484, 548, 620, 623]}, "(0, 0, ζ)": {"ζ = 0": [0, 0, 0, 108, 120, 142, 166, 171, 193, 203, 235, 257, 260, 300, 362, 388, 417, 515, 549, 590, 656], "ζ = 1/8*": [18, 35, 44, 107, 125, 139, 168, 170, 194, 203, 234, 254, 267, 299, 356, 380, 426, 513, 549, 593, 653], "ζ = 1/4*": [35, 65, 80, 104, 134, 142, 166, 172, 192, 205, 232, 252, 276, 296, 342, 365, 442, 506, 549, 601, 647], "ζ = 3/8*": [49, 82, 94, 108, 133, 155, 167, 176, 188, 210, 228, 251, 277, 302, 329, 348, 459, 495, 548, 612, 637], "ζ = 1/2": [57, 87, 90, 121, 133, 150, 173, 183, 183, 217, 222, 249, 275, 310, 325, 336, 469, 487, 548, 622, 628]}}, "density_of_states": {"bin_width_cm-1": 40, "percent_of_modes": [2, 7, 9, 10, 10, 11, 9, 6, 5, 6, 3, 4, 4, 4, 4, 3, 2, 0], "percent_imaginary": 0.6}, "mean_frequency_cm-1": null, "zero_point_energy_meV_per_atom": null, "vibrational_entropy_J_per_K_mol_atoms": null, "isochoric_heat_capacity_J_per_K_mol_atoms": null}, "ground_state": {"method": "r²SCAN+U", "program": "our DFT code", "energy_above_hull_meV_per_atom": 25, "magnetic_order": "antiferromagnetic"}, "notes_on_the_results": {"notes": ["There are imaginary modes at 2 of the 8 wavevectors that were calculated. The lowest calculated mode is 42i cm⁻¹ at q = (1/2, 0, 1/2). It has 63% of its kinetic energy on F and 37% on Cu. F moves furthest. So the crystal would distort at 0 K, unless zero-point motion prevents it. Heat can make such a structure stable, which harmonic phonons can't show.", "The sums over the modes don't count as values, since they need every mode to be real. With every imaginary mode, which is 0.6% of all, taken as a real one of the same size, the sums over the zone give a mean frequency of 282 cm⁻¹, a zero-point energy of 52.4 meV per atom, and at 298 K an entropy of 25.2 and a heat capacity of 20.8 J/(K·mol of atoms).", "The forces are those of its calculated antiferromagnetic order at 0 K.", "The remaining notes are on the crystal's structure and ground state.", "The crystal has moments on Cu, which has no U, and in our tests on such compounds the gap in r²SCAN+U was typically a third of HSE06's."]}, "run_times": {"this_property": ["Our DFT code, r²SCAN+U single point, 118 runs (spin-polarised): from 12 s (14 atoms, 144 k-points) to 1.8 min (28 atoms, 72 k-points) on 16 vCPUs, summing to 1.7 h.", "Our DFT code, PBEsol+U single point, 4 runs (14 atoms, spin-polarised): from 15 s to 21 s (both of those: 72 k-points) on 4 vCPUs (Intel Xeon), summing to 70 s.", "Our DFT code, PBEsol+U single point (14 atoms, 240 k-points, spin-polarised): 23 s on 16 vCPUs (Intel Xeon).", "Our DFT code, PBEsol+U search for the lowest filling of the orbitals, 2 runs (14 atoms, 18 k-points, spin-polarised, light settings): 9 to 12 s each on 4 vCPUs (Intel Xeon).", "Our DFT code, PBEsol+U relaxation (14 atoms, 72 k-points, spin-polarised, 6 steps): 22 s on 16 vCPUs (Intel Xeon).", "Our DFT code, PBEsol+U single point with band energies, 3 runs (14 atoms, 240 k-points, spin-polarised): from 15 s (bands at 60 k-points) to 25 s (bands at 30 k-points) on 16 vCPUs, summing to 56 s.", "Our DFT code, PBEsol+U DFPT permittivity and Born charges with their ground state (14 atoms, 72 k-points, further k-points of its own for the field's response, spin-polarised): 27 s on 16 vCPUs (Intel Xeon).", "phonopy, phonon spectrum and thermal properties from given force constants (7 atoms): 3 s on 4 vCPUs (AMD EPYC).", "phonopy, phonon density of states from given force constants (7 atoms): 3 s on 4 vCPUs (AMD EPYC).", "phonopy, phonon dispersion from given force constants (7 atoms): 1 s on 4 vCPUs (AMD EPYC).", "Together these used 27 vCPU-hours."]}}